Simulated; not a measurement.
{"formula": "MgBeS2", "space_group": "Cm", "property": "Bader charges", "method": {"name": "r²SCAN, with Bader's analysis of the density", "program": "our DFT code", "known_error": "In our tests on over 100 crystals, our DFT code's and VASP's mean charges of an element differed by 0.01 e in the median, and by about 0.3 e at most, in perchlorates, where our DFT code's match a calculation with all the electrons."}, "notes": ["A Bader charge is not an oxidation state: in a salt it's usually smaller, and in an alloy it also counts how the atoms share the space.", "Our own script averages the atoms' charges, and gives any maximum of the density on a bond between two like atoms of a non-metal or metalloid to those atoms.", "The remaining notes are on the crystal's structure and ground state.", "The gap in r²SCAN is typically 20 to 30% too narrow, by our tests."], "values": {"mean_charges_e": {"Mg": 1.67, "Be": 1.68, "S": -1.67}, "mean_basin_volumes_Å3": {"Mg": 6.2, "Be": 2.1, "S": 32.3}}, "structure": {"cell": {"a": 12.232, "b": 3.672, "c": 6.567, "beta": 99.01}, "sites": [["Mg", "2a", 0, 0, 0], ["Mg", "2a", 0.2405, 0, 0.7218], ["Be", "2a", 0.4886, 0, 0.478], ["Be", "2a", 0.7478, 0, 0.2447], ["S", "2a", 0.2009, 0, 0.0758], ["S", "2a", 0.4408, 0, 0.772], ["S", "2a", 0.6644, 0, 0.5063], ["S", "2a", 0.9237, 0, 0.3229]], "relaxed_in": "r²SCAN", "starting_structure": "a calculated one from the Alexandria database"}, "ground_state": {"method": "r²SCAN", "program": "our DFT code", "energy_above_hull_meV_per_atom": 82, "magnetic_order": "none"}, "run_times": {"this_property": ["Our DFT code, r²SCAN single point with Bader charges (8 atoms, 270 k-points): 11 s on 4 vCPUs (AMD EPYC)."]}}